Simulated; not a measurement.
{"material": "amorphous Si₆₆Zr₂₃Zn₁₁ oxide", "family": "silicate glasses and oxynitrides", "design": {"base": "Si", "second": "Zn", "second_percent": 11, "third": "Zr", "third_percent": 23, "fourth": null, "fourth_percent": 0, "nitrogen": 0}, "nominal_atomic_percent": {"O": 65.4, "Si": 22.84, "Zn": 3.81, "Zr": 7.96}, "method": "One cell of this glass, which learned potentials quenched from the melt and DFT then relaxed. One cell's values scatter about the glass's. Springs kept the hot anions from pairing. So fast a quench leaves more disorder than a real glass has, and the composition may really crystallise or unmix. VASP then calculated the cells in r²SCAN+rVV10 at one k-point, without spin. A cell counts as relaxed if no force is over 0.15 eV/Å. A learned potential proposes how the ions follow a strain or a field, and directions in which it slides are pinned. That can leave one cell's modulus a fifth too high. The moduli are Voigt's averages, an upper bound. Neighbours are counted within 1.32 times the cation's usual distance to its three nearest anions, and their means are over the cations. The mean bond length averages each kind of bond's median. The formation energy is from the elements' crystals and molecules, whose runs had their own cutoff and k-meshes, with no correction. The electrons' responses are plain r²SCAN's. The spectrum is of independent electrons on a finer mesh, with the empty bands raised by HSE06's shift. Tauc's line is fitted where α is 30,000 to 200,000 per cm, and no gap is given where it ends well below the cells' lowest transitions. The index is at 633 nm, from ε∞ in a finite field, with that spectrum's dispersion.", "check_against_measurements": {"summary": "Against measurements on dense films and bulk glasses of oxides and oxynitrides, this method's mean error, and its root-mean-square error in a change, were: density 1% low and 5% (45 cases); Young's modulus 18% low and 21% (29 cases); index 1% high and 3% (34 cases); dielectric constant κ 3% low and 37% (76 cases); Tauc gap 13% low and 23% (31 cases, and 1 with no value). Over amorphous materials of all sorts, they were 1% high and 2% for 50 bond lengths, and 1% high and 13% for 53 coordination numbers. No formation energy or thermal conductivity was compared.", "properties": {"density": {"bar": "met", "least_change_taken_as_resolved": "12%"}, "Young's modulus": {"bar": "missed, with an error in a change of 21% (23% among films), against a bar of 11% and 64% for predicting no change", "least_change_taken_as_resolved": "26%"}, "refractive index": {"bar": "missed, with an error in a change of 4.1% among films, against a bar of 3.5% and 19% for predicting no change", "least_change_taken_as_resolved": "7%"}, "dielectric constant κ": {"bar": "missed, with an error in a change of 37% (45% among films), against a bar of 15% and 90% for predicting no change", "least_change_taken_as_resolved": "57%"}, "Tauc gap": {"bar": "missed, with an error in a change of 23%, against a bar of 9% and 39% for predicting no change", "least_change_taken_as_resolved": "26%"}, "mean bond length": {"bar": "missed, with an error in a change of 2.7% among films, against a bar of 2% and 22% for predicting no change", "least_change_taken_as_resolved": "4%"}, "mean coordination number": {"bar": "missed, with an error in a change of 13% (15% among films), against a bar of 10% and 69% for predicting no change", "least_change_taken_as_resolved": "17%"}}}, "atoms_in_the_cell": {"O": 66, "Si": 23, "Zn": 4, "Zr": 8}, "density_g_per_cm3": 3.292, "youngs_modulus_gpa": 81.216, "mean_coordination": 4.343, "mean_bond_length_angstrom": 1.782, "formation_energy_ev_per_atom": -3.002, "static_dielectric_constant": 7.021, "refractive_index": 1.68, "tauc_gap_ev": 5.958, "bulk_modulus_gpa": 54.761, "shear_modulus_gpa": 32.414, "electronic_dielectric_constant": 2.771, "hse06_gap_between_levels_at_gamma_ev": 5.792, "failures": [], "structure_from_the_learned_potential": {"cubic_cell_side_angstrom": 11.13, "positions_angstrom": {"O": [[5.575, 9.733, 2.573], [1.996, 1.659, 11.087], [5.136, 4.797, 8.81], [10.081, 0.981, 1.596], [6.016, 2.795, 6.288], [9.077, 7.39, 3.403], [8.661, 8.603, 8.528], [0.848, 8.777, 4.484], [9.945, 4.681, 2.23], [6.344, 1.605, 0.125], [9.168, 3.196, 7.494], [5.522, 3.262, 2.03], [7.526, 5.249, 2.921], [6.541, 1.132, 8.312], [8.049, 3.001, 1.603], [5.232, 0.173, 6.159], [9.654, 8.543, 0.213], [3.505, 3.76, 0.49], [0.19, 2.489, 3.505], [2.98, 9.62, 3.227], [7.742, 4.563, 9.616], [0.966, 3.759, 1.042], [8.599, 3.27, 4.174], [6.213, 9.476, 8.4], [8.602, 0.065, 10.497], [8.046, 9.968, 1.83], [1.738, 0.674, 8.618], [0.279, 6.115, 4.977], [9.112, 10.123, 6.365], [2.567, 2.253, 2.511], [11.069, 0.061, 10.426], [2.47, 4.507, 7.068], [6.613, 6.885, 9.314], [10.079, 7.725, 6.523], [0.87, 3.509, 8.708], [4.238, 5.496, 2.376], [10.424, 5.208, 10.694], [4.475, 8.051, 5.971], [0.665, 8.793, 2.061], [5.724, 5.224, 0.168], [2.209, 4.359, 3.857], [9.811, 2.4, 10.492], [7.522, 7.396, 1.327], [4.416, 5.269, 5.094], [1.722, 7.884, 7.214], [7.465, 10.259, 4.353], [4.771, 10.428, 10.444], [7.772, 1.194, 5.975], [9.664, 0.547, 4.225], [6.723, 0.994, 2.674], [2.239, 10.227, 10.85], [11.016, 5.503, 7.592], [0.859, 0.055, 3.176], [9.012, 5.447, 5.857], [2.026, 2.162, 5.343], [2.91, 6.987, 3.822], [6.496, 5.196, 6.543], [7.409, 8.037, 6.323], [0.632, 8.32, 9.627], [3.798, 8.332, 0.726], [1.948, 6.105, 9.148], [3.295, 8.426, 9.298], [6.264, 7.321, 3.604], [0.55, 6.337, 1.571], [7.183, 9.093, 10.626], [3.894, 2.411, 7.706]], "Si": [[1.377, 9.679, 3.217], [9.817, 0.932, 11.113], [8.808, 8.613, 6.847], [6.643, 2.185, 1.58], [3.596, 9.364, 10.603], [1.902, 7.726, 8.767], [4.775, 4.444, 1.22], [10.711, 1.038, 3.098], [1.348, 4.977, 8.159], [7.652, 6.845, 2.834], [8.182, 8.768, 0.766], [7.097, 8.386, 9.15], [6.915, 10.537, 2.858], [6.328, 5.318, 9.767], [10.386, 6.157, 6.228], [3.411, 5.429, 3.823], [11.018, 4.937, 1.019], [8.572, 4.004, 2.758], [1.555, 0.4, 10.192], [2.278, 2.836, 1.007], [8.534, 11.115, 5.212], [6.261, 1.232, 6.723], [1.771, 2.768, 3.863]], "Zn": [[2.428, 7.913, 5.531], [0.427, 7.892, 0.348], [5.128, 9.599, 6.821], [10.142, 9.48, 9.7]], "Zr": [[8.002, 3.712, 6.039], [9.618, 3.917, 9.303], [2.05, 2.266, 7.39], [6.536, 0.114, 9.971], [4.63, 4.166, 7.032], [11.062, 7.224, 3.369], [4.28, 8.283, 2.605], [5.995, 6.846, 5.571]]}}, "structure_relaxed_by_dft": {"cubic_cell_side_angstrom": 11.075, "positions_angstrom": {"O": [[5.558, 9.675, 2.499], [2.036, 1.644, 10.969], [5.059, 4.784, 8.776], [10.033, 0.997, 1.581], [5.944, 2.789, 6.203], [9.084, 7.353, 3.41], [8.621, 8.587, 8.51], [0.836, 8.747, 4.492], [9.902, 4.678, 2.205], [6.227, 1.635, 0.142], [9.172, 3.142, 7.42], [5.465, 3.284, 2.077], [7.496, 5.231, 2.957], [6.458, 1.159, 8.255], [7.983, 3.007, 1.585], [5.167, 0.167, 6.077], [9.636, 8.524, 0.219], [3.483, 3.781, 0.478], [0.187, 2.491, 3.488], [3.007, 9.575, 3.278], [7.694, 4.544, 9.504], [0.938, 3.695, 1.006], [8.589, 3.233, 4.152], [6.168, 9.457, 8.36], [8.511, 0.12, 10.466], [8.042, 9.934, 1.85], [1.731, 0.597, 8.536], [0.295, 6.048, 4.991], [9.09, 10.098, 6.356], [2.564, 2.207, 2.459], [10.995, 0.082, 10.344], [2.431, 4.474, 7.005], [6.567, 6.867, 9.258], [10.045, 7.69, 6.523], [0.868, 3.458, 8.678], [4.223, 5.538, 2.356], [10.386, 5.223, 10.615], [4.445, 7.996, 5.91], [0.727, 8.732, 2.064], [5.726, 5.21, 0.171], [2.204, 4.319, 3.795], [9.779, 2.434, 10.431], [7.519, 7.355, 1.326], [4.388, 5.257, 5.051], [1.727, 7.754, 7.185], [7.41, 10.196, 4.352], [4.725, 10.378, 10.423], [7.711, 1.196, 5.948], [9.617, 0.538, 4.208], [6.679, 1.006, 2.688], [2.194, 10.142, 10.807], [10.935, 5.451, 7.596], [0.865, 0.063, 3.161], [8.931, 5.435, 5.856], [2.052, 2.117, 5.283], [2.805, 6.946, 3.787], [6.449, 5.156, 6.544], [7.373, 8.021, 6.312], [0.638, 8.252, 9.572], [3.752, 8.256, 0.745], [1.959, 6.03, 9.145], [3.298, 8.362, 9.256], [6.261, 7.315, 3.602], [0.616, 6.283, 1.556], [7.135, 9.07, 10.598], [3.854, 2.379, 7.66]], "Si": [[1.402, 9.639, 3.227], [9.753, 0.964, 11.048], [8.776, 8.588, 6.834], [6.57, 2.197, 1.596], [3.567, 9.296, 10.572], [1.914, 7.643, 8.74], [4.753, 4.457, 1.216], [10.655, 1.039, 3.08], [1.343, 4.93, 8.134], [7.649, 6.827, 2.841], [8.162, 8.743, 0.773], [7.051, 8.369, 9.119], [6.878, 10.491, 2.85], [6.283, 5.3, 9.698], [10.324, 6.119, 6.221], [3.374, 5.414, 3.79], [10.978, 4.912, 0.992], [8.537, 3.988, 2.745], [1.544, 0.374, 10.12], [2.277, 2.812, 0.964], [8.486, 11.063, 5.195], [6.178, 1.232, 6.663], [1.778, 2.73, 3.811]], "Zn": [[2.416, 7.874, 5.507], [0.462, 7.854, 0.355], [5.106, 9.542, 6.771], [10.127, 9.426, 9.637]], "Zr": [[7.958, 3.666, 6.005], [9.592, 3.932, 9.213], [2.011, 2.209, 7.329], [6.467, 0.153, 9.93], [4.575, 4.15, 6.988], [0.005, 7.156, 3.366], [4.276, 8.217, 2.612], [5.985, 6.802, 5.562]]}}, "run_times": ["melt and quench on the learned potential PET-MAD-S 1.6 (with VASP's single points, to correct its pressure), 6 runs (99 to 101 atoms): 6,332 to 6,980 s each on 4 vCPUs (AMD EPYC).", "r²SCAN+rVV10 relaxation in VASP, 6 runs (99 to 101 atoms): 484 to 3,423 s each on 16 vCPUs (AMD EPYC).", "r²SCAN response to a field in VASP, 4 runs (99 to 101 atoms): 1,276 to 2,604 s each on 16 vCPUs (AMD EPYC, Intel Xeon).", "r²SCAN+rVV10 force constants in VASP, 4 runs (99 to 101 atoms): 901 to 1,151 s each on 16 vCPUs (AMD EPYC, Intel Xeon).", "r²SCAN+rVV10 elastic constants in VASP, 6 runs (99 to 101 atoms): 1,491 to 2,845 s each on 16 vCPUs (AMD EPYC, Intel Xeon).", "HSE06 levels in VASP, 4 runs (99 to 101 atoms): 169 to 334 s each on 16 vCPUs (AMD EPYC, Intel Xeon).", "r²SCAN optical spectrum in VASP, 4 runs (99 to 101 atoms): 429 to 939 s each on 16 vCPUs (AMD EPYC, Intel Xeon).", "r²SCAN response to a field in VASP (again, by damped steps, as the Born charges had missed their sum rule), 2 runs (99 to 101 atoms): 1,734 to 1,912 s each on 16 vCPUs (Intel Xeon)."]}